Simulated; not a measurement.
{"step": "SiHCl3* → SiHCl2* + Cl*", "covered_by": "Br*, 8 in the cell, or 6.4 a nm²", "face": "tetragonal WSi₂(112)", "about": "Part of a network of reactions for the thermal atomic layer deposition of WSi2 on itself. The slab was cut from the crystal at rev-vdW-DF2's lattice (a = 3.226, c = 7.858 Å), and is 8.4 Å thick, with its lowest 57% of atoms held and Si outermost. In rev-vdW-DF2 it had the lowest surface energy of 19 endings of 9 low-index faces that aren't polar, each in its smallest cell, at chemical potentials midway between those of the film's equilibria with its two neighbouring solids. In rev-vdW-DF2's tests of this slab with Cl, CO and an adatom, a finer k-mesh than the energies' moved an energy of adsorption by up to 0.005 eV (0.3%), a wider cell (where the site was the same) by 0.04 eV (2.4%), and more held layers by 0.09 eV (5.5%), where the percentages are of those energies' mean size. Its outer atoms shift off their symmetric places, in patterns that lie within 0.02 eV a cell of one another. The film is taken to be this form of the crystal, though it may grow in another, or be amorphous.", "method": "Plane-wave PAW DFT in our DFT code. rev-vdW-DF2 made the structures and vibrations, from starts that learned potentials proposed, and r²SCAN+rVV10, optB88-vdW and RPBE are single points on those structures. optB88-vdW is close kin to rev-vdW-DF2, so their agreement shows little. RPBE has no dispersion, so it binds large fragments too weakly, to the slab and to each other. A star marks what is adsorbed. Energies are electronic, with no zero-point energy unless they say so. PET-MAD ran with D3 dispersion. The slab is W24Si60, with its lowest 48 atoms held, in a cell of 1.24 nm² by 27.5 Å, with a dipole correction. Its k-mesh is 2×2 shifted for structures and 3×3 for energies, which are extrapolated from a Gaussian smearing of 0.2 eV. Each energy had a search for lower electronic states. rev-vdW-DF2's also tested for a magnet, and the other methods have spin only where it found one. In a bond or a structure the slab's atoms are marked (s) and the layer's (l), and z is from the slab's highest atom under the layer alone. Atoms count as bonded within 1.22 times the sum of their covalent radii plus 0.1 Å, and hollows of different stacking aren't told apart. Wavenumbers are with the slab held still, so by the reduced mass the stretch of a bond to one of its atoms is too low, by up to about half where that atom is much the lighter. The layer is held still too, so the stretch of a heavy atom's bond to one of its light atoms can be several times too low. The layer's copies are spectators, and whatever the equation names is added to them. Every structure has that same count, which stay whole on the slab but are arranged anew, and its energy is taken against the layer alone, as its own search arranged it, which needn't be the lowest way. What is added can squeeze the spectators into the rest of a small cell, which can cost more than on a wide face at this coverage. Only a metal atom that is added, bare or in a complex, may bond to spectators, and not if one of its ligands is their like. Any other bond to one counts as another species, and so as another step. Whether such a layer would form, or last at a process's temperature, isn't tested here. Each reactant and product is at its lowest found, in a cell of its own with the whole layer. But SiHCl3* was sought by landing the free molecule, so a lower form may lie behind a barrier. A path may pass through such a form, and the values still count from the given one.", "the_layer_alone_in_rev-vdW-DF2": {"copies_by_their_bonds": {"Br to 1 Si": 6, "Br to 1 Si and 1 W": 2}, "it_rebuilds_the_face": "It moves atoms of the slab by up to about 0.9 Å."}, "search": "The learned potential PET-MAD began 18 scans and 40 guesses with the bonds half made, tried tops in 112 further arrangements of the spectators, and refined the lowest. DFT tried 1 of its lowest paths, and a lower one may exist. Moves between sites, of the spectators too, are taken to be faster than the step.", "known_errors": ["Against 15 barriers of small molecules on Ru, Rh, Ir and NiAl, derived from measurements (three are those of functionals that match molecular beams, one of them RPBE), the mean absolute error was 0.41 eV (46% of the mean size) in rev-vdW-DF2, 0.50 (55%) in r²SCAN+rVV10, 0.35 (39%) in optB88-vdW and 0.16 (18%) in RPBE. On average rev-vdW-DF2 put the 7 from the gas 0.56 eV (77%) too low, the 5 splittings on the surface 0.29 eV (31%) too low and the 3 recombinations 0.28 eV (22%) too high. In rev-vdW-DF2, 29 differences between them of over 0.2 eV (0.87 on average) were 58% off, and 86% had the right sign. So rev-vdW-DF2 missed our pass mark (0.2 eV and 25%, with differences under 50% off and 85% right in sign). RPBE met it. Trends between faces are barely tested. No measured case had a halogen, a precursor or a large ligand, or was on Mo or a silicide.", "That check is of clean faces. Among spectators only two values were checked, water's binding among O on Ru and CO's barrier to burning among O on Rh (with 0.44 of a layer, against the measured 0.5), and the mean absolute error was 0.18 eV (20% of the mean size) in rev-vdW-DF2, 0.33 (37%) in r²SCAN+rVV10, 0.18 (21%) in optB88-vdW and 0.27 (30%) in RPBE. These are too few for a pass.", "A lower arrangement may exist. A fragment that is no step's reactant has seldom had such a start.", "Of 161 random states and tops on covered faces, a search twice as long from another seed found one lower by over 0.1 eV for 29 (18%), by 1.12 eV at most, and only a higher one for 25. It found one for 1 of the 2 that had none.", "In 14 random cases with no spin in the narrower cells, VASP's r²SCAN+rVV10 gave the saddles' heights over their two ends within 0.008 eV of this program's on average (1.0% of their mean size), and 0.04 eV at worst."], "outcome": "The top is a saddle that was converged on DFT's forces, with a negative curvature along its mode. DFT relaxations from its two sides gave the structures before and after it. Those could stop at 0.05 eV/Å, so either may be a shelf and no true minimum.", "top_above_the_reactants_eV": {"covered": {"rev-vdW-DF2": 2.03, "r²SCAN+rVV10": 2.22, "optB88-vdW": 2.05, "RPBE": 3.3, "range": "1.27 eV, 53% of their mean size (0.19 eV without RPBE)"}, "clean": {"rev-vdW-DF2": 0.53, "r²SCAN+rVV10": 0.63, "optB88-vdW": 0.56, "RPBE": 0.67}}, "top_above_the_free_molecule_eV": {"covered": {"rev-vdW-DF2": 1.67, "r²SCAN+rVV10": 1.82, "optB88-vdW": 1.55, "RPBE": 3.52, "range": "1.97 eV, 92% of their mean size (0.27 eV without RPBE)", "signs": "agree"}, "clean": {"rev-vdW-DF2": 0.13, "r²SCAN+rVV10": 0.21, "optB88-vdW": 0.06, "RPBE": 0.89}}, "top_above_the_products_eV": {"covered": {"rev-vdW-DF2": 1.68, "r²SCAN+rVV10": 1.94, "optB88-vdW": 1.73, "RPBE": 1.65, "range": "0.29 eV, 17% of their mean size (0.26 eV without RPBE)"}, "clean": {"rev-vdW-DF2": 1.9, "r²SCAN+rVV10": 2.13, "optB88-vdW": 1.91, "RPBE": 1.98}}, "reaction_energy_eV": {"covered": {"rev-vdW-DF2": 0.35, "r²SCAN+rVV10": 0.28, "optB88-vdW": 0.31, "RPBE": 1.64, "range": "1.36 eV, 211% of their mean size (0.07 eV without RPBE)", "signs": "agree"}, "clean": {"rev-vdW-DF2": -1.37, "r²SCAN+rVV10": -1.5, "optB88-vdW": -1.35, "RPBE": -1.32}}, "rise_of_the_top_from_the_clean_face_eV": {"rev-vdW-DF2": 1.54, "r²SCAN+rVV10": 1.61, "optB88-vdW": 1.49, "RPBE": 2.62, "range": "1.13 eV, 62% of their mean size (0.12 eV without RPBE)", "signs": "agree"}, "rates": {"about": "By transition-state theory, at kT/h over the highest in free energy of the top and the two sides, with no tunnelling, diffusion or count of equivalent paths. Where two fragments meet, a constant is per site, and is to be multiplied by both coverages. The adsorbate's atoms vibrate harmonically on a rigid slab, with imaginary modes and those under 50 cm⁻¹ raised to that, which understates the entropy of what is loosely bound. They leave out the layer's own vibrations and the entropy of its arrangements.", "°C": [200, 300, 400], "forward": {"rev-vdW-DF2_zero_point_change_to_the_top_eV": -0.04, "rev-vdW-DF2_prefactor_over_the_top_at_300_°C_per_s": "5.0e+11", "log10_rate_constant_per_s": {"rev-vdW-DF2": [-9.5, -5.8, -3.2], "r²SCAN+rVV10": [-11.6, -7.5, -4.6], "optB88-vdW": [-9.7, -5.9, -3.3], "RPBE": [-23.0, -16.9, -12.7], "range": [13.5, 11.1, 9.5], "range_without_RPBE": [2.1, 1.7, 1.4]}}, "backward": {"rev-vdW-DF2_zero_point_change_to_the_top_eV": -0.03, "rev-vdW-DF2_prefactor_over_the_top_at_300_°C_per_s": "4.5e+12", "log10_rate_constant_per_s": {"rev-vdW-DF2": [-4.9, -1.9, 0.3], "r²SCAN+rVV10": [-7.8, -4.2, -1.7], "optB88-vdW": [-5.5, -2.3, -0.1], "RPBE": [-4.7, -1.6, 0.5], "range": [3.1, 2.6, 2.2], "range_without_RPBE": [2.9, 2.3, 2.0]}}, "from_the_gas": {"about": "Of an ideal gas that is trapped at every collision, and then either leaves or takes this step, on 15 sites a nm². It assumes a free way to where the path begins, which may be a ready hole in the layer, so the real chance may be orders of magnitude lower.", "collisions_per_site_and_s_at_10_Pa": [6900.0, 6300.0, 5800.0], "log10_chance_per_collision_if_the_way_in_is_free": {"rev-vdW-DF2": [-22.2, -19.0, -16.7], "r²SCAN+rVV10": [-23.9, -20.4, -17.8], "optB88-vdW": [-21.0, -17.9, -15.8], "RPBE": [-41.9, -35.2, -30.5], "range": [20.9, 17.3, 14.7], "range_without_RPBE": [2.9, 2.5, 2.0]}}}, "in_rev-vdW-DF2": {"apart": {"SiHCl3*": "it lies clear of the slab", "Cl*": "Cl to 1 Si", "SiHCl2*": "Si to 1 Si"}, "along_the_path": {"before": {"eV_against_the_top_on_the_structures_mesh": -1.12, "parting_Cl1–Si2_Å": 2.05, "bonded": "it lies clear of the slab"}, "top": {"eV_against_the_top_on_the_structures_mesh": 0.0, "parting_Cl1–Si2_Å": 2.49, "bonded": "Cl to 1 Si; Si to 1 Si"}, "after": {"eV_against_the_top_on_the_structures_mesh": -0.87, "parting_Cl1–Si2_Å": 3.5, "bonded": "Cl to 1 Si; Si to 1 Si"}}, "at_the_top": {"bonds_to_the_slab_Å": {"Cl1–Si(s)": [2.51], "Si2–Si(s)": [2.47]}, "own_bonds_Å": {"Cl1–Si2": 2.49, "Si2–H3": 1.5, "Si2–Cl4": 2.09, "Si2–Cl5": 2.09}, "bader_charge_e": -0.46, "bader_charges_e": {"Cl1": -0.59, "Si2": 2.18, "H3": -0.6, "Cl4": -0.73, "Cl5": -0.72}, "work_function_eV": {"the_layer_alone": 5.37, "with_it": 5.5}, "wavenumbers_cm-1": "134i 49 61 78 99 109 143 169 216 242 453 498 647 793 2023", "to_the_nearest_spectators_Å": ["Cl1–Br(l) 3.32", "Cl1–Br(l) 3.35", "Cl4–Br(l) 3.55"], "structure_Å": "Cl1 0.00 0.00 2.09; Si2 2.29 -0.96 2.27; H3 3.74 -0.86 1.87; Cl4 1.86 -2.96 2.73; Cl5 2.42 -0.08 4.16; Si(s) 1.27 -0.67 0.03; Br(l) -2.25 2.44 2.19; Br(l) -1.29 -2.97 1.21; Br(l) 4.07 -5.74 2.76"}}, "notes": ["In RPBE the reactant lies above the free molecule at this structure, so barriers and rates from that state mean little there."], "doubts": ["Some of these results are doubtful; see the notes after them."], "notes_on_the_results": {"doubts": ["SiHCl3*, with the layer, moves an atom of the slab by about 0.97 Å, so it doesn't simply lie on the face as that was cut.", "Cl*, with the layer, moves an atom of the slab by about 1.51 Å, so it doesn't simply lie on the face as that was cut.", "SiHCl2*, with the layer, moves an atom of the slab by about 1.16 Å, so it doesn't simply lie on the face as that was cut.", "In rev-vdW-DF2 1 of 5 starts of SiHCl2* on the clean face didn't stay as they were. The lowest of those became SiCl2* + H*, 0.32 eV below the given state, which may be short-lived.", "The top, with the layer, moves an atom of the slab by about 1.51 Å, so it doesn't simply lie on the face as that was cut."]}, "run_times": ["a search for a fragment's layers with the learned potential PET-MAD (100 atoms): 1,198 s on 16 vCPUs (AMD EPYC).", "anneals by molecular dynamics, and relaxations with a learned potential, and not DFT (92 atoms): 98 s on one shared H100.", "relaxations with a learned potential, and not DFT (92 atoms): 2 s on one shared H100.", "rev-vdW-DF2 relaxation of a slab in our DFT code, 5 runs (92 atoms): 66 to 189 s each on 16 vCPUs (AMD EPYC, Intel Xeon).", "rev-vdW-DF2 single point on a slab in our DFT code, with a search for lower electronic states, 4 runs (92 to 97 atoms): 29 to 834 s each on 16 vCPUs (AMD EPYC, Intel Xeon).", "a search for a fragment's poses with the learned potential PET-MAD (89 atoms): 519 s on 16 vCPUs (AMD EPYC).", "a search for a step's saddles with the learned potential PET-MAD, 2 runs (89 to 97 atoms): 695 to 2,668 s each on 16 vCPUs (AMD EPYC).", "a search for a fragment's poses among spectators with the learned potential PET-MAD (97 atoms): 536 s on 16 vCPUs (AMD EPYC).", "rev-vdW-DF2 search for a saddle and its ends in our DFT code, with the learned potential PET-MAD choosing the steps (97 atoms): 949 s on 16 vCPUs (Intel Xeon).", "r²SCAN+rVV10 single point on a slab in our DFT code, with a search for lower electronic states, 2 runs (92 to 97 atoms): 159 to 214 s each on 16 vCPUs (AMD EPYC, Intel Xeon).", "optB88-vdW single point on a slab in our DFT code, with a search for lower electronic states, 2 runs (92 to 97 atoms): 65 to 75 s each on 16 vCPUs (Intel Xeon).", "RPBE single point on a slab in our DFT code, with a search for lower electronic states, 2 runs (92 to 97 atoms): 40 to 48 s each on 16 vCPUs (Intel Xeon).", "rev-vdW-DF2 force constants of an adsorbate by finite differences in our DFT code (97 atoms): 1,111 s on 16 vCPUs (Intel Xeon)."]}